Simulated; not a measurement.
{"formula": "CaAgNiF6", "space_group": "C2/c", "property": "magnetic ground state among collinear orders", "method": {"name": "r²SCAN+U (U = 2.4 eV on Ni)", "program": "dft", "known_error": "On oxides and halides with a U in our tests, it told rightly whether a magnet has a net moment or is an antiferromagnet in 158 of 184, missed measured ordered moments by 0.3 μB on average, and gave an order to 10 of 11 that really have none. Its competing phases and elements may have used any of our builds. Put on one zero, their energies agreed within 0.13 meV per atom in nine of ten, but about one magnetic run in fifty ended in another state."}, "notes": ["The moments are spins alone, and a site's is that within a sphere whose radius is about 0.4 of its atom's shortest bond.", "A label such as F3 counts that element's sites, in the structure's order."], "caution": "Some of these results are doubtful; see the notes after them.", "structure": {"cell": {"a": 5.398, "b": 9.879, "c": 9.165, "beta": 90.78}, "sites": [["Ag", "4a", 0, 0, 0], ["Ca", "4e", 0, 0.3215, 0.25], ["Ni", "4e", 0, 0.6514, 0.25], ["F", "8f", 0.1501, 0.2041, 0.8669], ["F", "8f", 0.1659, 0.4955, 0.8673], ["F", "8f", 0.1915, 0.1467, 0.3724]], "relaxed_in": "r²SCAN+U (U = 2.4 eV on Ni)", "starting_structure": "a calculated one from the Alexandria database"}, "values": {"magnetic_order": "ferrimagnetic", "kind_of_order_is_decided_in_this_method": false, "net_moment_μB_per_formula_unit": 1.0, "magnetisation_T": 0.095, "site_moments_μB": {"Ag": -0.56, "Ni": 1.67, "F3": -0.06, "F2": -0.05}, "list_of_orders": [{"order": "the ground state's order (spins opposed in all of the Ag–Ni pairs at 3.92 Å, none of the Ag–Ag pairs at 4.48 Å and none of the Ni–Ni pairs at 5.52 Å)", "energy_meV_per_magnetic_atom": -89}, {"order": "spins opposed in 2/3 of the Ag–Ni pairs at 3.92 Å, none of the Ag–Ag pairs at 4.48 Å and 2/3 of the Ni–Ni pairs at 5.52 Å", "energy_meV_per_magnetic_atom": -55}, {"order": "spins opposed in half of the Ag–Ni pairs at 3.92 Å, none of the Ag–Ag pairs at 4.48 Å and all of the Ni–Ni pairs at 5.52 Å", "energy_meV_per_magnetic_atom": -46}, {"order": "parallel spins", "energy_meV_per_magnetic_atom": 0}]}, "ground_state": {"method": "r²SCAN+U", "program": "dft", "energy_above_hull_meV_per_atom": 90}, "notes_on_the_results": {"notes": ["By their coarse meshes of k-points, the list's energies can be several meV off.", "The crystal's relaxation began in space group P-31c with 18 atoms in the primitive cell, and didn't keep that symmetry.", "The magnetic order is undecided, since the lowest states are too close to rank with confidence. One of them has opposed spins and no net moment, and the values are for another. Spins are opposed in all of the Ag–Ni pairs at 3.82 Å and in all at 3.87 Å.", "This is the lowest state found from 14 collinear starts. The list's distances and energies, per Ag or Ni atom, are from rougher runs with fewer k-points, on the structure to which parallel spins first relaxed. With the two compared states relaxed and with the full k-points, this state lies 56 meV per Ag or Ni atom below parallel spins. The gap depends on the order: in r²SCAN+U and on the same k-points, another state, with opposed spins and no net moment, has a gap that is 0.25 eV wider. The list leaves out further states, from −46 up.", "The starting structure's symmetry leaves electrons in a partly filled degenerate level, which this order's lower symmetry splits. Parallel spins weren't found with it split alike, so the difference between the two isn't a coupling of spins alone.", "The electrons with a U may settle in several states, and this is the lowest that a search found in this cell.", "The crystal has moments on Ag, which has no U, and in our tests on such compounds the gap in r²SCAN+U was typically a third of HSE06's."]}}